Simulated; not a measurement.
{"formula": "VSiTe", "space_group": "P4/nmm", "property": "magnetocrystalline anisotropy and orbital moments", "method": {"name": "r²SCAN with spin–orbit coupling, in the projected form, by second variation, summed by tetrahedra", "program": "dft", "known_error": "On 20 ferromagnetic metals in our tests, given their measured structures and orders, it had the measured easy direction for 16 and the anisotropy constant within a factor of two for 10, but another order can reverse its sign. r²SCAN has no unique form for spins that can tilt. On 60 random magnets with small cells, in the DFT code but with smearing, older PAW data and coarser k-meshes, the spin–orbit part in its multicollinear form, which we trust less, differed from the projected form's by a median of 21%, and had the other sign for 6. In the projected form, second variation came within 10% of self-consistent runs for 56 of the 58 of those that had both."}, "notes": ["The anisotropy is for 0 K, and includes the dipolar energy. We haven't tested the orbital moments against measurements."], "caution": "The crystal's structure or ground state is in some doubt; see the notes after the results.", "values": {"anisotropy_constant_MJ_per_m3": 0.58, "anisotropy_energy_meV_per_magnetic_atom": 0.21, "easy_axis": "c", "hard_axis": "[1 −1 0]", "direction_is_clear_of_the_k_point_error": true, "orbital_moments_μB": {"spins along c": {"V": 0.018}, "spins along [110]": {"V": -0.011}}}, "structure": {"origin_choice": 2, "cell": {"a": 3.442, "c": 9.741}, "sites": [["V", "2c", 0.25, 0.25, 0.1914], ["Si", "2a", 0.75, 0.25, 0], ["Te", "2c", 0.25, 0.25, 0.6684]], "relaxed_in": "r²SCAN+rVV10", "starting_structure": "a calculated one from the Alexandria database"}, "ground_state": {"method": "r²SCAN+rVV10", "program": "dft", "energy_above_hull_meV_per_atom": 150, "magnetic_order": "antiferromagnetic"}, "notes_on_the_results": {"notes": ["In the calculated order, spins are opposed in all of the V–V pairs at 3.44 Å and in half at 4.45 Å. The real crystal's pattern can be another.", "Spin–orbit coupling is added to the collinear state by second variation. In r²SCAN the spin moments within atomic spheres are V ±0.98 μB.", "The easiest direction is c. Spins along [110] cost 0.209 meV per magnetic atom more, and along [1 −1 0], the hardest, 0.229. The barrier between the first two is K = 0.58 MJ/m³, to within about 0.03 from the k-points and how they are summed. The order has less symmetry than the crystal, and these directions are for one of its domains.", "In meV per magnetic atom, the energy along [110] less that along c is made of +0.213 from spin–orbit coupling in second variation with smearing, −0.006 from removing the smearing and +0.002 from the dipolar fields between the atoms (without a sample's shape). Half the change in each element's spin–orbit energy is V +0.001, Si +0.000, Te +0.206. That splits what two elements cause together equally between them, and would add up to the first part if second order were exact.", "Orbital moments are means over a site's atoms, projected on orthogonalised (Löwdin) atomic orbitals, in second variation, and positive where parallel to the atom's spin.", "The dipolar part is summed over the spin density of the run without spin–orbit coupling. It leaves out each atom's field on itself, taking an atom to be all the points that lie nearest to it.", "In its projected form, r²SCAN sees the spin density only along the direction that is being tested, so a tilt of the spins away from that direction has no exchange field.", "The finest k-mesh has 1,280 points. The directions' energies are summed on it by tetrahedra, which have no smearing but converge more slowly with the k-mesh. The density, the spin and orbital moments and the elements' shares have a Gaussian smearing of 0.1 eV. The PAW data and the cutoff, of 429 eV, are the defaults of the DFT code.", "The remaining notes are on the crystal's structure and ground state.", "DFT often gives a metal weak moments that the real one lacks, so this one's may not be real."]}, "run_times": {"this_property": ["r²SCAN single point (12 atoms, 160 k-points, spin-polarised): 16 s on 8 vCPUs (Intel Xeon).", "NumPy and SciPy, dipolar sum over the spin density: 6 s on 8 vCPUs (Intel Xeon).", "r²SCAN single point with force-theorem magnetic anisotropy, continued from the converged state (12 atoms, 160 k-points, 1,280-point k-mesh for the non-self-consistent bands, spin-polarised): 2.5 min on 8 vCPUs (Intel Xeon).", "Together these used 23 vCPU-minutes."]}}